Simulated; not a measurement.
{"formula": "Ti3Bi", "space_group": "Pm-3n", "property": "surface energy and work function", "of": {"face": "(2 1 1)", "termination": "Ti, with TiBi at 0.54 Å beneath it as cut"}, "method": {"name": "r²SCAN on a slab", "program": "dft"}, "notes": ["The cut breaks 28.9 Ti–Ti (2.66 to 3.25 Å) and 23.2 Ti–Bi (2.97 Å) bonds per nm², for the two new faces together.", "The slab is bare and stoichiometric. A learned potential (PET-OMat) chose its cut and starting positions, from which r²SCAN relaxed it.", "The values leave out spin–orbit coupling.", "The remaining notes are on the crystal's structure and ground state.", "r²SCAN can give a metal moments that are too large, or that the real one lacks, and can choose the wrong order."], "caution": "Some of these results are doubtful; see the notes after them.", "structure": {"cell": {"a": 5.312}, "sites": [["Ti", "6c", 0.25, 0, 0.5], ["Bi", "2a", 0, 0, 0]], "relaxed_in": "r²SCAN", "starting_structure": "a calculated one from the Alexandria database", "slab": {"atoms": 40, "thickness_A": 10.8, "surface_cell": {"a": 7.51, "b": 9.2, "gamma": 90.0}}}, "values": {"surface_energy_J_per_m2": null, "work_function_eV": null}, "ground_state": {"method": "r²SCAN", "program": "dft", "energy_above_hull_meV_per_atom": 2, "magnetic_order": "ferromagnetic"}, "notes_on_the_results": {"notes": ["Those differ slightly, which adds to the error of any difference between the runs, and can by itself fail a check.", "The slab, or the cell that it's set against, may not have kept the crystal's state of spins and orbitals. So its figures are unreliable, and none is given as a value."], "on_the_method": {"known_error": "None applies, since it gives no value."}}, "run_times": {"this_property": ["The learned potential PET-OMat, first guess at the structure, which DFT may not use (8 atoms): 10 s on 4 vCPUs (AMD EPYC).", "The learned potential PET-OMat, screening and relaxations of candidate slabs, 3 runs (at most 96 atoms): from 69 s (1 face) to 3.1 min (8 faces) on 16 vCPUs (AMD EPYC), summing to 5.7 min.", "r²SCAN relaxation in a fixed cell, with its SCF unconverged, 2 runs (spin-polarised, cell with vacuum): 15 min (32 atoms, 25 k-points) and 36 min (40 atoms, 20 k-points) on 16 vCPUs (Intel Xeon).", "r²SCAN relaxation in a fixed cell (40 atoms, 20 k-points, spin-polarised, cell with vacuum, 6 steps): 2.4 h on 32 vCPUs (Intel Xeon).", "r²SCAN relaxation in a fixed cell, 2 runs (spin-polarised, cell with vacuum, 6 steps): 11 min (24 atoms, 35 k-points) and 63 min (32 atoms, 25 k-points) on 16 vCPUs (Intel Xeon).", "r²SCAN single point, 7 runs (spin-polarised): from 60 s (8 atoms, 1,584 k-points) to 6.0 min (40 atoms, 48 k-points, cell with vacuum) on 16 vCPUs (Intel Xeon), summing to 19 min.", "r²SCAN single point, 2 runs (8 atoms, spin-polarised): 67 s (1,573 k-points) and 6.5 min (1,440 k-points) on 4 vCPUs (Intel Xeon).", "r²SCAN relaxation in a fixed cell, 2 runs (spin-polarised, cell with vacuum): 61 s (16 atoms, 49 k-points, 4 steps) and 4.0 min (24 atoms, 35 k-points, 8 steps) on 16 vCPUs (Intel Xeon).", "Together these used 118 vCPU-hours.", "These runs were for 5 cuts of its faces together."]}}